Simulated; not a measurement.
{"step": "Ir(acac)3* → Ir(acac)2* + acac*", "covered_by": "Zn*, 25 in the cell, or 15.5 a nm²", "abbreviations": {"acac": "acetylacetonate, C5H7O2"}, "face": "Ir(111)", "about": "Part of a network of reactions for the thermal atomic layer deposition of Ir on itself. The slab was cut from the crystal at rev-vdW-DF2's lattice (a = 3.859 Å), and is 11.1 Å thick, with its lowest 67% of atoms held. In rev-vdW-DF2's tests of this slab with Cl, CO and an adatom, a finer k-mesh than the energies' moved an energy of adsorption by up to 0.02 eV (1.0%), a wider cell (where the site was the same) by 0.05 eV (2.3%), and more held layers by 0.06 eV (2.9%), where the percentages are of those energies' mean size.", "method": "Plane-wave PAW DFT in our DFT code. rev-vdW-DF2 made the structures and vibrations, from starts that learned potentials proposed, and r²SCAN+rVV10, optB88-vdW and RPBE are single points on those structures. optB88-vdW is close kin to rev-vdW-DF2, so their agreement shows little. RPBE has no dispersion, so it binds large fragments too weakly, to the slab and to each other. A star marks what is adsorbed. Energies are electronic, with no zero-point energy unless they say so. PET-MAD ran with D3 dispersion. The slab is Ir150, with its lowest 100 atoms held, in a cell of 1.61 nm² by 35 Å, with a dipole correction. Its k-mesh is 2×2 shifted for structures and 3×3 shifted for energies, which are extrapolated from a Gaussian smearing of 0.2 eV. Each energy had a search for lower electronic states. rev-vdW-DF2's also tested for a magnet, and the other methods have spin only where it found one. In a bond or a structure the slab's atoms are marked (s) and the layer's (l), and z is from the slab's highest atom under the layer alone. Atoms count as bonded within 1.22 times the sum of their covalent radii plus 0.1 Å, and hollows of different stacking aren't told apart. Wavenumbers are with the slab held still, so by the reduced mass the stretch of a bond to one of its atoms is too low, by up to about half where that atom is much the lighter. The layer is held still too, so the stretch of a heavy atom's bond to one of its light atoms can be several times too low. The layer serves as the surface. Its atoms stay near their places in the lowest arrangement found in which all touch the slab, and none of the slab's moves by over about 1.8 Å. Each energy is taken against that layer alone. Whatever the equation names is added to the whole layer. Whether such a layer would form, or last at a process's temperature, isn't tested here. Each reactant and product is at its lowest found, in a cell of its own with the whole layer. But Ir(acac)3* was sought by landing the free molecule, so a lower form may lie behind a barrier. A path may pass through such a form, and the values still count from the given one.", "the_layer_alone_in_rev-vdW-DF2": {"copies_by_their_bonds": {"Zn to 3 Ir": 25}, "contacts_of_bonding_length_between_copies": {"Zn–Zn": 75}}, "search": "The learned potential PET-MAD began 32 scans, and refined the lowest. DFT tried 2 of its lowest paths, and a lower one may exist. Moves between sites are taken to be faster than the step.", "known_errors": ["Against 15 barriers of small molecules on Ru, Rh, Ir and NiAl, derived from measurements (three are those of functionals that match molecular beams, one of them RPBE), the mean absolute error was 0.41 eV (46% of the mean size) in rev-vdW-DF2, 0.50 (55%) in r²SCAN+rVV10, 0.35 (39%) in optB88-vdW and 0.16 (18%) in RPBE. On average rev-vdW-DF2 put the 7 from the gas 0.56 eV (77%) too low, the 5 splittings on the surface 0.29 eV (31%) too low and the 3 recombinations 0.28 eV (22%) too high. In rev-vdW-DF2, 29 differences between them of over 0.2 eV (0.87 on average) were 58% off, and 86% had the right sign. So rev-vdW-DF2 missed our pass mark (0.2 eV and 25%, with differences under 50% off and 85% right in sign). RPBE met it. Trends between faces are barely tested. No measured case had a halogen, a precursor or a large ligand, or was on Mo or a silicide.", "In all 26 whole reactions that were checked against tabulated enthalpies (of metal halides, carbonyls and RuO₄), all four methods put the way from the gaseous precursor to the film too far uphill, by a mean 1.6 to 1.9 eV a molecule (47% to 57% of the mean size). Their spread doesn't show this error, and how it's shared among the steps is unknown.", "That check is of clean faces. Among spectators only two values were checked, water's binding among O on Ru and CO's barrier to burning among O on Rh (with 0.44 of a layer, against the measured 0.5), and the mean absolute error was 0.18 eV (20% of the mean size) in rev-vdW-DF2, 0.33 (37%) in r²SCAN+rVV10, 0.18 (21%) in optB88-vdW and 0.27 (30%) in RPBE. These are too few for a pass.", "A lower arrangement may exist. A fragment that is no step's reactant has seldom had such a start.", "Of 161 random states and tops on covered faces, a search twice as long from another seed found one lower by over 0.1 eV for 29 (18%), by 1.12 eV at most, and only a higher one for 25. It found one for 1 of the 2 that had none.", "In 14 random cases with no spin in the narrower cells, VASP's r²SCAN+rVV10 gave the saddles' heights over their two ends within 0.008 eV of this program's on average (1.0% of their mean size), and 0.04 eV at worst."], "outcome": "The top is a saddle that was converged on DFT's forces, with a negative curvature along its mode. DFT relaxations from its two sides gave the structures before and after it. Those could stop at 0.05 eV/Å, so either may be a shelf and no true minimum.", "top_above_the_reactants_eV": {"covered": {"rev-vdW-DF2": 2.06, "r²SCAN+rVV10": 1.78, "optB88-vdW": 1.91, "RPBE": 3.52, "range": "1.74 eV, 75% of their mean size (0.28 eV without RPBE)"}, "clean": {"rev-vdW-DF2": 1.4, "r²SCAN+rVV10": 1.53, "optB88-vdW": 1.24, "RPBE": 1.28}}, "top_above_the_free_molecule_eV": {"covered": {"rev-vdW-DF2": 1.55, "r²SCAN+rVV10": 1.14, "optB88-vdW": 1.2, "RPBE": 3.76, "range": "2.62 eV, 137% of their mean size (0.41 eV without RPBE)", "signs": "agree"}, "clean": {"rev-vdW-DF2": -0.82, "r²SCAN+rVV10": -1.52, "optB88-vdW": -0.98, "RPBE": 2.8}}, "rise_of_the_top_from_the_clean_face_eV": {"rev-vdW-DF2": 2.38, "r²SCAN+rVV10": 2.66, "optB88-vdW": 2.18, "RPBE": 0.96, "range": "1.70 eV, 83% of their mean size (0.48 eV without RPBE)", "signs": "agree"}, "rates": {"about": "By transition-state theory, at kT/h over the highest in free energy of the top and the two sides, with no tunnelling, diffusion or count of equivalent paths. Where two fragments meet, a constant is per site, and is to be multiplied by both coverages. The adsorbate's atoms vibrate harmonically on a rigid slab, with imaginary modes and those under 50 cm⁻¹ raised to that, which understates the entropy of what is loosely bound. They leave out the layer's own vibrations and the entropy of its arrangements. The products apart have no energy here, so no rise to them is counted.", "°C": [200, 300, 400], "forward": {"rev-vdW-DF2_zero_point_change_to_the_top_eV": -0.11, "rev-vdW-DF2_prefactor_over_the_top_at_300_°C_per_s": "3.4e+11", "log10_rate_constant_per_s": {"rev-vdW-DF2": [-9.2, -5.5, -3.0], "r²SCAN+rVV10": [-6.2, -3.1, -0.9], "optB88-vdW": [-7.7, -4.3, -1.9], "RPBE": [-24.8, -18.4, -13.9], "range": [18.6, 15.3, 13.0], "range_without_RPBE": [3.0, 2.4, 2.1]}}, "from_the_gas": {"about": "Of an ideal gas that is trapped at every collision, and then either leaves or takes this step, on 15 sites a nm².", "collisions_per_site_and_s_at_10_Pa": [3600.0, 3300.0, 3100.0], "log10_chance_per_collision": {"rev-vdW-DF2": [-22.9, -20.0, -17.9], "r²SCAN+rVV10": [-18.5, -16.3, -14.8], "optB88-vdW": [-19.2, -16.9, -15.3], "RPBE": [-46.4, -39.4, -34.4], "range": [27.9, 23.1, 19.6], "range_without_RPBE": [4.4, 3.7, 3.1]}}}, "in_rev-vdW-DF2": {"apart": {"Ir(acac)3*": "no bond to the slab"}, "along_the_path": {"before": {"eV_against_the_top_on_the_structures_mesh": -2.04, "parting_Ir1–O7_Å": 2.01, "bonded": "no bond to the slab"}, "top": {"eV_against_the_top_on_the_structures_mesh": 0.0, "parting_Ir1–O7_Å": 2.23, "bonded": "O to 1 Zn (×2); C to 1 Zn"}, "after": {"eV_against_the_top_on_the_structures_mesh": -2.56, "parting_Ir1–O7_Å": 5.91, "bonded": "Ir to 2 Zn; O to 2 Zn; O to 1 Zn"}}, "at_the_top": {"bonds_to_the_slab_Å": {"O7–Zn(l)": [2.23], "C8–Zn(l)": [2.39], "O15–Zn(l)": [2.1]}, "own_bonds_Å": {"C2–C6": 1.5, "Ir1–O7": 2.23, "C6–O7": 1.31, "C6–C8": 1.42, "C8–C10": 1.44, "C10–C11": 1.5, "C10–O15": 1.28, "C16–C20": 1.5, "Ir1–O21": 2.02, "C20–O21": 1.29, "C20–C22": 1.41, "C22–C24": 1.4, "C24–C25": 1.5, "Ir1–O29": 1.98, "C24–O29": 1.3, "C30–C34": 1.5, "Ir1–O35": 2.03, "C34–O35": 1.29, "C34–C36": 1.4, "C36–C38": 1.41, "C38–C39": 1.5, "Ir1–O43": 2.01, "C38–O43": 1.29}, "bader_charge_e": -0.63, "bader_charges_e": {"Ir1": 1.27, "C2": -0.0, "C6": 0.69, "O7": -1.12, "C8": -0.15, "C10": 0.78, "C11": -0.01, "O15": -1.15, "C16": 0.02, "C20": 0.72, "O21": -1.08, "C22": -0.05, "C24": 0.69, "C25": 0.03, "O29": -1.04, "C30": 0.02, "C34": 0.71, "O35": -1.02, "C36": -0.06, "C38": 0.73, "C39": 0.01, "O43": -1.07}, "work_function_eV": {"the_layer_alone": 4.69, "with_it": 3.58}, "moment_of_the_cell_μB": 0.65, "wavenumbers_cm-1": "83i 11 22 24 33 42 55 60 70 72 92 92 93 105 108 115 123 147 158 169 170 179 181 184 188 199 211 221 233 234 249 258 264 287 302 308 372 383 418 436 450 463 470 496 515 521 550 605 616 629 636 642 679 686 763 775 853 885 897 916 925 933 940 954 970 987 988 997 1001 1003 1008 1011 1011 1014 1015 1149 1179 1181 1212 1257 1264 1304 1328 1330 1339 1344 1349 1351 1374 1380 1385 1401 1402 1410 1413 1415 1417 1418 1422 1425 1428 1438 1441 1453 1491 1503 1510 1516 2916 2925 2930 2933 2949 2951 2981 2987 2993 3001 3002 3003 3028 3029 3034 3046 3047 3049 3062 3096 3105", "structure_Å": "Ir1 0.00 0.00 6.18; C2 1.83 -3.18 5.30; H3 1.69 -3.04 6.39; H4 1.01 -3.81 4.94; H5 2.80 -3.67 5.13; C6 1.78 -1.81 4.69; O7 0.60 -1.29 4.45; C8 2.98 -1.06 4.58; H9 3.88 -1.59 4.92; C10 3.02 0.37 4.68; C11 4.16 1.00 5.44; H12 4.45 1.96 4.97; H13 3.81 1.23 6.46; H14 5.04 0.34 5.51; O15 2.08 1.14 4.28; C16 3.30 -0.59 8.84; H17 2.94 -1.48 9.38; H18 3.82 0.07 9.56; H19 4.02 -0.95 8.09; C20 2.15 0.10 8.17; O21 1.69 -0.53 7.14; C22 1.67 1.32 8.66; H23 2.21 1.76 9.50; C24 0.58 2.05 8.17; C25 0.24 3.40 8.72; H26 0.92 3.70 9.53; H27 0.30 4.15 7.91; H28 -0.80 3.41 9.09; O29 -0.23 1.66 7.23; C30 -2.17 -3.67 6.61; H31 -1.78 -4.23 5.74; H32 -3.24 -3.88 6.70; H33 -1.64 -4.02 7.51; C34 -1.91 -2.20 6.39; O35 -0.71 -1.84 6.69; C36 -2.94 -1.37 5.94; H37 -3.93 -1.80 5.89; C38 -2.83 -0.01 5.59; C39 -4.08 0.82 5.51; H40 -4.30 1.21 6.52; H41 -4.94 0.24 5.16; H42 -3.92 1.69 4.85; O43 -1.73 0.63 5.38; Zn(l) 0.26 -1.26 2.25; Zn(l) 3.19 -1.31 2.21; Zn(l) 1.67 1.18 2.23"}}, "notes": ["Ir(acac)3* is bound differently on the clean face (C to 1 Ir (×4); O to 1 Ir (×2)), so the two faces' values are of unlike states.", "Ir(acac)3* is taken as it lands from the gas, with no full bond from its Ir to the slab. A form with one may be much lower, and may be the one in which it lands on another face.", "On the clean face, the reactants are still whole on both sides of the saddle, so it only changes how they're bound.", "In RPBE the reactant lies above the free molecule at this structure, so barriers and rates from that state mean little there."], "run_times": ["a search for a fragment's layers with the learned potential PET-MAD (179 atoms): 5,122 s on 16 vCPUs (AMD EPYC).", "anneals by molecular dynamics, and relaxations with a learned potential, and not DFT (175 atoms): 144 s on one shared H100.", "relaxations with a learned potential, and not DFT (175 atoms): 4 s on one shared H100.", "rev-vdW-DF2 relaxation of a slab in our DFT code, 2 runs (175 atoms): 151 to 372 s each on 16 vCPUs (AMD EPYC, Intel Xeon).", "a run of our DFT code that needed more memory, 2 runs (175 atoms): 319 to 1,174 s each on 16 vCPUs (AMD EPYC, Intel Xeon).", "rev-vdW-DF2 single point on a slab in our DFT code, with a search for lower electronic states, 3 runs (175 to 218 atoms): 1,021 to 2,737 s each on 32 vCPUs (AMD EPYC, Intel Xeon).", "a search for a fragment's poses with the learned potential PET-MAD (218 atoms): 2,463 s on 16 vCPUs (AMD EPYC).", "a search for a step's saddles with the learned potential PET-MAD (218 atoms): 6,758 s on 16 vCPUs (Intel Xeon).", "rev-vdW-DF2 search for a saddle and its ends in our DFT code, with the learned potential PET-MAD choosing the steps (218 atoms): 23,358 s on 16 vCPUs (AMD EPYC).", "r²SCAN+rVV10 single point on a slab in our DFT code, with a search for lower electronic states (175 atoms): 5,355 s on 16 vCPUs (Intel Xeon).", "optB88-vdW single point on a slab in our DFT code, with a search for lower electronic states (175 atoms): 639 s on 16 vCPUs (Intel Xeon).", "RPBE single point on a slab in our DFT code, with a search for lower electronic states (175 atoms): 785 s on 16 vCPUs (Intel Xeon).", "rev-vdW-DF2 single point on a slab in our DFT code, with a search for lower electronic states (175 atoms): 143 s on 16 vCPUs (AMD EPYC).", "r²SCAN+rVV10 single point on a slab in our DFT code, with a search for lower electronic states (218 atoms): 2,318 s on 32 vCPUs (AMD EPYC).", "optB88-vdW single point on a slab in our DFT code, with a search for lower electronic states (218 atoms): 2,145 s on 32 vCPUs (Intel Xeon).", "RPBE single point on a slab in our DFT code, with a search for lower electronic states (218 atoms): 1,227 s on 32 vCPUs (Intel Xeon).", "rev-vdW-DF2 force constants of an adsorbate by finite differences in our DFT code, 8 runs (218 atoms): 2,577 to 4,489 s each on 16 vCPUs (AMD EPYC, Intel Xeon)."]}